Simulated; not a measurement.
{"formula": "AuSCl5", "space_group": "P2_1/c", "property": "Mössbauer parameters", "of": {"nucleus": "197Au"}, "method": {"name": "r²SCAN+rVV10", "program": "dft", "known_error": "Those of linear gold(I) were 11 to 38% too small, and those of square-planar gold(III) up to 1.9 mm/s off, most of all where the measured one is near zero."}, "notes": ["Spin–orbit coupling is left out, which can move the gradients at and beside Au. In our tests it moved some heavy elements' by next to nothing, and Bi's in Bi₂Se₃ by over half.", "The remaining notes are on the crystal's structure and ground state.", "In a crystal of molecules, the gap in r²SCAN+rVV10 was typically 35 to 45% narrower than by G₀W₀ in our tests."], "structure": {"cell": {"a": 8, "b": 8.081, "c": 12.798, "beta": 116.1}, "sites": [["Au", "4e", 0.0896, 0.1739, 0.1554], ["S", "4e", 0.236, 0.2273, 0.0354], ["Cl", "4e", 0.0761, 0.617, 0.2399], ["Cl", "4e", 0.179, 0.6514, 0.5186], ["Cl", "4e", 0.2468, 0.024, 0.5457], ["Cl", "4e", 0.3559, 0.2096, 0.323], ["Cl", "4e", 0.506, 0.1667, 0.1209]], "relaxed_in": "r²SCAN+rVV10", "starting_structure": "a measured one from the Crystallography Open Database"}, "values": {"sites": {"Au": {"isomer_shift_mm_per_s": null, "quadrupole_splitting_mm_per_s": 1.04, "Vzz_1e21_V_per_m2": 8.85, "asymmetry": 0.8, "Vzz_axis": "at 89° to its shortest bond (to Cl)"}}}, "ground_state": {"method": "r²SCAN+rVV10", "program": "dft", "energy_above_hull_meV_per_atom": 0, "magnetic_order": "none"}, "notes_on_the_results": {"notes": ["The parameters are for atoms at rest. Velocities are for the γ ray of 77.3 keV. The splitting has the sign of eQVzz, for the ground level's tabulated quadrupole moment Q of +547 mb (Stone, IAEA, INDC(NDS)-0833, 2021).", "At Au the isomer shift comes out as +1.13 mm/s.", "By Löwdin's projections in the DFT code, Au's d orbitals hold 9.27 electrons, and dxy + dx²−y² − (dxz + dyz)/2 − dz² is −0.54, with z along the axis of Vzz. These counts move charge from anions to cations, so they compare only between sites with like neighbours, and to about 0.03 electron. A positive imbalance makes Vzz more positive, but uneven p orbitals, which aren't counted, often outweigh it.", "The isomer shift is against a source in Pt, from the density at the nucleus by a straight line that is fitted to the measured shifts of 12 sites. It misses those by nearly a fifth of their range, so the shift isn't given as a value."]}, "run_times": {"this_property": ["r²SCAN+rVV10 single point with electric field gradients (28 atoms, 60 k-points): 50 s on 4 vCPUs (Intel Xeon).", "r²SCAN+rVV10 single point (28 atoms, 60 k-points): 32 s on 16 vCPUs (Intel Xeon).", "Together these used 12 vCPU-minutes."]}}